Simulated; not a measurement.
{"formula": "Ca4As2S", "space_group": "I-42d", "property": "surface energy and band edges", "of": {"face": "(0 0 1)", "termination": "half a plane of As, with 2 Ca at 0.57 Å beneath it as cut"}, "method": {"name": "r²SCAN on a slab", "program": "dft"}, "notes": ["The cut leaves half of one plane on each side, and a face that ends in a whole plane can have very different values.", "The cut breaks 15.5 Ca–As (2.91 to 3.26 Å) and 5.2 Ca–S (3.26 Å) bonds per nm², for the two new faces together.", "The slab is bare and stoichiometric. A learned potential (PET-OMat) chose its cut and starting positions, from which r²SCAN relaxed it, with its middle held.", "The remaining notes are on the crystal's structure and ground state.", "The gap in r²SCAN is typically 20 to 30% too narrow, by our tests."], "caution": "Some of these results are doubtful; see the notes after them.", "structure": {"cell": {"a": 8.803, "c": 8.877}, "sites": [["Ca", "16e", 0.0694, 0.1849, 0.3102], ["As", "8d", 0.3679, 0.25, 0.125], ["S", "4a", 0, 0, 0]], "relaxed_in": "r²SCAN", "starting_structure": "a calculated one from the Alexandria database", "slab": {"atoms": 70, "thickness_A": 22.2, "surface_cell": {"a": 8.8, "b": 8.8, "gamma": 90.0}}}, "values": {"surface_energy_J_per_m2": null, "ionisation_energy_eV": null, "electron_affinity_eV": null}, "ground_state": {"method": "r²SCAN", "program": "dft", "energy_above_hull_meV_per_atom": 17, "magnetic_order": "none"}, "notes_on_the_results": {"notes": ["More than 3.5 Å below the face, neighbouring atoms move 0.6 Å against each other as the slab relaxes, so it may no longer be a piece of this crystal. So its figures are unreliable, and none is given as a value."], "on_the_method": {"known_error": "None applies, since it gives no value."}}, "run_times": {"this_property": ["The learned potential PET-OMat, first guess at the structure, which DFT may not use (14 atoms): 6 s on 4 vCPUs (AMD EPYC).", "The learned potential PET-OMat, screening and relaxations of candidate slabs, 4 runs (at most 128 atoms): from 66 s (1 face) to 5.0 min (12 faces) on 16 vCPUs, summing to 8.5 min.", "r²SCAN single point, 31 runs: from 9 s (28 atoms, 36 k-points) to 7.6 min (84 atoms, 32 k-points, cell with vacuum) on 16 vCPUs, summing to 56 min.", "r²SCAN single point, 5 runs: from 12 s (14 atoms, 36 k-points) to 76 s (42 atoms, 4 k-points, cell with vacuum) on 4 vCPUs (Intel Xeon), summing to 2.7 min.", "r²SCAN relaxation in a fixed cell, 8 runs (cell with vacuum): from 15 s (42 atoms, 4 k-points, 5 steps) to 8.6 min (140 atoms, 6 k-points, 7 steps) on 16 vCPUs, summing to 16 min.", "r²SCAN single point with band energies, 5 runs (cell with vacuum): from 96 s (70 atoms, 9 k-points, bands at 20 k-points) to 14 min (140 atoms, 8 k-points, bands at 17 k-points) on 16 vCPUs, summing to 25 min.", "r²SCAN single point with band energies (14 atoms, 3×3×3 k-mesh, bands at 1 k-point): 8 s on 4 vCPUs (Intel Xeon).", "HSE06 single point with band energies (14 atoms, 3×3×3 k-mesh, bands at 1 k-point): 13 s on 16 vCPUs (AMD EPYC).", "HSE06 single point, 4 runs (cell with vacuum): from 41 s (42 atoms, 4 k-points) to 8.9 min (56 atoms, 6 k-points) on 16 vCPUs, summing to 13 min.", "r²SCAN single point, 4 runs: from 9 s (14 atoms, 54 k-points) to 4.1 min (42 atoms, 9 k-points, cell with vacuum) on 4 vCPUs, summing to 8.1 min.", "r²SCAN relaxation in a fixed cell, 2 runs (42 atoms, 4 k-points, cell with vacuum): 69 s (5 steps) and 79 s (4 steps) on 4 vCPUs.", "Together these used 32 vCPU-hours.", "These runs were for 9 cuts of its faces together."]}}